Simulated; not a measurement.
{"formula": "Mn6Fe2Co", "space_group": "P2_1/m", "property": "electric field gradients and quadrupole couplings", "method": {"name": "r²SCAN", "program": "dft", "known_error": "In our tests on 74 crystals, none a known magnet or with a U, 83 quadrupole couplings lay typically 10% from the measured ones, but small ones can be far off, and in four salts with nearly degenerate d orbitals Fe's Mössbauer splittings were mostly 1.6 to 3 times too large."}, "notes": ["The gradients are for atoms at rest. Vzz is the tensor's principal value of largest size. A coupling is the size of eQVzz/h, for the isotope's tabulated quadrupole moment Q (Stone, IAEA, INDC(NDS)-0833, 2021). A site's number counts its element's sites in the structure's order.", "The gradients are those of the magnetic state, whose order, uneven filling of the orbitals or slight distortion can give a site a gradient or an asymmetry that the structure's symmetry forbids. Where it makes a site's atoms differ, the largest is given. An NQR line leaves out the hyperfine field of that order, which would split it.", "The remaining notes are on the crystal's structure and ground state.", "r²SCAN puts the magnetic metals Cr, Fe and Co too low in energy beside many of their compounds, so one that has been made can seem unstable, most of all where that element is among its competing phases.", "r²SCAN can give a metal moments that are too large, or that the real one lacks, and can choose the wrong order.", "r²SCAN's large moments on Mn made several metals' volumes over 5% too large in our tests."], "caution": "Some of these results are doubtful; see the notes after them.", "structure": {"cell": {"a": 8.142, "b": 3.723, "c": 7.962, "beta": 103.99}, "sites": [["Mn", "2e", 0.0881, 0.25, 0.2688], ["Mn", "2e", 0.0916, 0.25, 0.6096], ["Mn", "2e", 0.0822, 0.25, 0.9458], ["Mn", "2e", 0.2539, -0.25, 0.5003], ["Mn", "2e", 0.413, 0.25, 0.3848], ["Mn", "2e", 0.5949, -0.25, -0.0566], ["Fe", "2e", 0.4223, 0.25, 0.7291], ["Fe", "2e", 0.7456, 0.25, 0.1667], ["Co", "2e", 0.7509, 0.25, 0.8253]], "relaxed_in": "r²SCAN", "starting_structure": "a calculated one from the Alexandria database"}, "values": {"sites": {"Mn1": {"Vzz_1e21_V_per_m2": 2.1, "asymmetry": 0.38, "isotope": "55Mn", "quadrupole_coupling_size_MHz": 16.8, "highest_NQR_line_MHz": 4.9}, "Mn2": {"Vzz_1e21_V_per_m2": -1.83, "asymmetry": 0.23, "isotope": "55Mn", "quadrupole_coupling_size_MHz": 14.6, "highest_NQR_line_MHz": 4.35}, "Mn3": {"Vzz_1e21_V_per_m2": -0.9, "asymmetry": 0.73, "isotope": "55Mn", "quadrupole_coupling_size_MHz": 7.14, "highest_NQR_line_MHz": 1.98}, "Mn4": {"Vzz_1e21_V_per_m2": 1.54, "asymmetry": 0.9, "isotope": "55Mn", "quadrupole_coupling_size_MHz": 12.3, "highest_NQR_line_MHz": 3.31}, "Mn5": {"Vzz_1e21_V_per_m2": -1.53, "asymmetry": 0.81, "isotope": "55Mn", "quadrupole_coupling_size_MHz": 12.2, "highest_NQR_line_MHz": 3.33}, "Mn6": {"Vzz_1e21_V_per_m2": 0.95, "asymmetry": 0.53, "isotope": "55Mn", "quadrupole_coupling_size_MHz": 7.58, "highest_NQR_line_MHz": 2.17}, "Fe1": {"Vzz_1e21_V_per_m2": -0.24, "asymmetry": 0.08}, "Fe2": {"Vzz_1e21_V_per_m2": 2.74, "asymmetry": 0.0}, "Co": {"Vzz_1e21_V_per_m2": -0.82, "asymmetry": 0.25, "Vzz_axis": "at 79° to its shortest bond (to Mn)", "isotope": "59Co", "quadrupole_coupling_size_MHz": 8.28, "highest_NQR_line_MHz": 1.76}}}, "ground_state": {"method": "r²SCAN", "program": "dft", "energy_above_hull_meV_per_atom": 132, "magnetic_order": "antiferromagnetic"}, "notes_on_the_results": {"notes": ["By Löwdin's projections, Co's d orbitals hold 7.90 electrons, and dxy + dx²−y² − (dxz + dyz)/2 − dz² is −0.02, with z along the axis of Vzz. These counts move charge from anions to cations, so they compare only between sites with like neighbours, and to about 0.03 electron. A positive imbalance makes Vzz more positive, but uneven p orbitals, which aren't counted, often outweigh it.", "At Mn1, Mn2, Mn3, Mn4, Mn5, Mn6, Fe1 and Fe2, a coarser mesh of k-points may change the gradient by up to a quarter, or by 0.04 × 10²¹ V/m² where it is small.", "Where the asymmetry is near 1, Vzz's sign and axis say little.", "The remaining notes are on the crystal's structure and ground state.", "The crystal's relaxation moved far from the starting structure."]}, "run_times": {"this_property": ["r²SCAN single point with electric field gradients, 2 runs (18 atoms, spin-polarised): 4.6 min (384 k-points) and 7.4 min (800 k-points) on 16 vCPUs (AMD EPYC).", "r²SCAN single point (18 atoms, 384 k-points, spin-polarised): 4.3 min on 16 vCPUs (AMD EPYC).", "Together these used 4.3 vCPU-hours."]}}